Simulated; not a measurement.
{"formula": "Bi3SbTe6", "space_group": "P2_1/m", "property": "surface energy and band edges", "of": {"face": "(0 0 1)", "terminations": ["Te, with Bi at 0.89 Å and Te at 1.59 Å beneath it as cut", "Te, with Bi at 0.91 Å and Te at 1.24 Å beneath it as cut"]}, "method": {"name": "r²SCAN+rVV10 on a slab, with HSE06 for the band edges that are marked so", "program": "dft", "known_error": "In our tests on ten faces, ionisation energies were on average 0.4 eV off in HSE06 and 0.8 in r²SCAN, and up to 1.1 and 1.7 too low (MgO), and seven faces' affinities 0.3 and 0.4 eV off on average, and up to 0.9 and 1.2; the surface energy is untested."}, "notes": ["Layers, chains or molecules can stay where the learned potential left them, with forces under the limit, so the outer atoms' moves are unsure.", "The slab's two sides differ, so its energy and stress are their means, and any pair of numbers is in the order of the terminations.", "The slab is bare and stoichiometric. A learned potential (PET-OMat) chose its cut and starting positions, from which r²SCAN+rVV10 relaxed it, with its middle held. A reconstruction may have been missed.", "The remaining notes are on the crystal's structure and ground state.", "The ground state's band edges weren't searched for again with spin–orbit coupling, so its gap with that may be too wide. The ground state's two gaps alone don't show whether spin–orbit coupling has inverted the bands.", "Without spin–orbit coupling, the gap in r²SCAN+rVV10 of a compound of Pb, Bi or Po can be far wider than the real one, as it is in PbTe and Bi₂Te₃.", "With spin–orbit coupling a gap in r²SCAN+rVV10 is usually too narrow, unless the bands are inverted, so it needn't be nearer the real one than the gap without."], "caution": "Some of these results are doubtful; see the notes after them.", "structure": {"cell": {"a": 13.019, "b": 4.34, "c": 13.323, "beta": 109.01}, "sites": [["Bi", "2e", 0.0502, 0.25, 0.3321], ["Bi", "2e", 0.424, 0.25, 0.8574], ["Bi", "2e", 0.6513, 0.25, 0.5651], ["Sb", "2e", 0.816, 0.25, 0.0295], ["Te", "2e", 0.0264, 0.25, 0.8834], ["Te", "2e", 0.2411, 0.25, 0.2613], ["Te", "2e", 0.388, 0.25, 0.0692], ["Te", "2e", 0.4337, 0.25, 0.6124], ["Te", "2e", 0.7548, 0.25, 0.2152], ["Te", "2e", 0.8688, 0.25, 0.5078]], "relaxed_in": "r²SCAN+rVV10", "starting_structure": "a calculated one from the Alexandria database", "slab": {"atoms": 40, "thickness_A": 25.2, "surface_cell": {"a": 4.34, "b": 13.02, "gamma": 90.0}}}, "values": {"mean_surface_energy_J_per_m2": 0.26, "ionisation_energy_eV": [4.93, 4.94], "electron_affinity_eV": [4.18, 4.19], "ionisation_energy_hse06_eV": [5.05, 5.06], "electron_affinity_hse06_eV": [4.1, 4.11], "mean_tensile_surface_stress_averaged_over_directions_N_per_m": 0.3, "outer_atoms_move_out_from_slab_middle_A": [{"Te": -0.06}, {"Te": -0.02}]}, "ground_state": {"method": "r²SCAN+rVV10", "program": "dft", "energy_above_hull_meV_per_atom": 43, "magnetic_order": "none"}, "notes_on_the_results": {"notes": ["The cut breaks 1.8 Bi–Te (3.31 Å) bonds per nm², besides 5.3 Bi–Te (3.48 to 3.65 Å) contacts, for the two new faces together.", "The values leave out spin–orbit coupling, which takes the crystal's gap from 0.75 to 0.40 eV, and can move both band edges. If it inverts the bands, the real face may have states that cross the gap."]}, "run_times": {"this_property": ["The learned potential PET-OMat, first guess at the structure, which DFT may not use (20 atoms): 7 s on 4 vCPUs (Intel Xeon).", "The learned potential PET-OMat, screening and relaxations of candidate slabs, 3 runs (at most 128 atoms): from 63 s (1 face) to 12 min (13 faces) on 16 vCPUs, summing to 15 min.", "r²SCAN+rVV10 relaxation in a fixed cell (40 atoms, 6 k-points, cell with vacuum, 9 steps): 7.7 min on 4 vCPUs (AMD EPYC 7R43).", "r²SCAN+rVV10 relaxation in a fixed cell (20 atoms, 12 k-points, cell with vacuum, 8 steps): 6 s on one H100 GPU.", "r²SCAN+rVV10 single point, 3 runs: from 50 s (20 atoms, 63 k-points) to 84 s (40 atoms, 14 k-points, cell with vacuum) on 4 vCPUs, summing to 3.1 min.", "r²SCAN+rVV10 single point (20 atoms, 84 k-points): 15 s on 16 vCPUs (AMD EPYC).", "r²SCAN+rVV10 relaxation in a fixed cell, 4 runs (cell with vacuum): from 38 s (20 atoms, 12 k-points, 8 steps) to 85 s (40 atoms, 12 k-points, 5 steps) on 16 vCPUs (AMD EPYC), summing to 4.5 min.", "r²SCAN+rVV10 single point, 7 runs: from 16 s (20 atoms, 14 k-points, cell with vacuum) to 77 s (60 atoms, 14 k-points, cell with vacuum) on 16 vCPUs (AMD EPYC), summing to 4.6 min.", "r²SCAN+rVV10 single point, 2 runs (20 atoms, 8 k-points, cell with vacuum): 37 to 40 s each on 4 vCPUs (AMD EPYC).", "r²SCAN+rVV10 single point with band energies, 4 runs: from 9 s (20 atoms, 36 k-points, bands at 1 k-point) to 2.4 min (60 atoms, 14 k-points, bands at 15 k-points, cell with vacuum) on 16 vCPUs (AMD EPYC), summing to 5.7 min.", "r²SCAN+rVV10 single point with band energies (20 atoms, 20 k-points, bands at 1 k-point): 27 s on 4 vCPUs (AMD EPYC).", "HSE06 single point with band energies (20 atoms, 18 k-points, bands at 5 k-points): 54 s on 32 vCPUs (AMD EPYC).", "HSE06 single point, 3 runs (cell with vacuum): from 1.8 min (20 atoms, 8 k-points) to 4.0 min (40 atoms, 4 k-points) on 16 vCPUs (AMD EPYC), summing to 8.0 min.", "Together these used 11 vCPU-hours and 6 s of an H100.", "These runs were for 3 cuts of its faces together."]}}